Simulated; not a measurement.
{"formula": "HfFeAl", "space_group": "Imma", "property": "orbital make-up of the electronic states", "method": {"name": "r²SCAN, with Löwdin's projections of the states", "program": "our DFT code", "known_error": "In our tests on 61 crystals, our DFT code and VASP agreed within 0.05 eV on a centre and 1 point on a share nine times in ten, but another choice of orbitals often changes a share by 10 to 60% of itself, and typically moves a centre by 0.1 eV, or by 0.3 for an early metal's d and 0.7 for a metal's p."}, "notes": ["Our DFT code projects the states on free atoms' orbitals, made orthogonal by Löwdin's method, and our own script averages over energy, so counts and shares are approximate.", "A shell's centre is the mean energy of the middle 80% of its filled states, over all its element's atoms, and its marks are the means around their 10% and 90% points. Its count includes its share of the bonds, so a formally empty shell has one too.", "Energies are from the Fermi level, and states are counted down to −12 eV, or −17 for Hf 5d and Al 3p. A shell may have gaps between its marks, so its centre is a mean and needn't be a level. Weight in a distant band can pull a mark far out, and the centre too.", "Densities of states are of both spins, and are converged to about 5%, except beside narrow peaks and in dips. Those at the Fermi level are averaged over about 0.1 eV, so beside a steep edge they take in its tail.", "The rest of the states lies in shells that aren't named, such as most elements' outer s, or in no orbital, as between the atoms. Most metals' empty p shells aren't projected on, so their neighbours' counts and shares take in part of that weight.", "These states are calculated without spin–orbit coupling, which would split Hf 5d.", "The remaining notes are on the crystal's structure and ground state.", "r²SCAN puts the magnetic metals Cr, Fe and Co too low in energy beside many of their compounds, so one that has been made can seem unstable, most of all where that element is among its competing phases.", "r²SCAN can give a metal moments that are too large, or that the real one lacks, and can choose the wrong order."], "values": {"filled_shells": {"Hf 5d": {"electrons_per_atom": 3.1, "centre_eV": -2.05, "lower_mark_eV": -5.1, "upper_mark_eV": -0.4}, "Fe 3d": {"electrons_per_atom": 6.8, "centre_eV": -2.42, "lower_mark_eV": -4.0, "upper_mark_eV": -0.8}, "Al 3p": {"electrons_per_atom": 2.5, "centre_eV": -3.28, "lower_mark_eV": -6.6, "upper_mark_eV": -1.0}}, "states_at_the_fermi_level_per_eV_per_atom": 0.53, "mean_states_per_eV_per_atom_in_ranges_from_the_fermi_level": {"−1.5 to 0 eV": 0.88, "−0.3 to 0 eV": 0.57, "0 to 0.3 eV": 0.52, "0 to 1.5 eV": 0.72}, "shares_at_the_fermi_level_percent": {"Hf 5d": 46, "Fe 3d": 33, "Al 3p": 11, "the rest": 10}, "states_at_the_fermi_level_per_eV_per_atom_of_its_element": {"Hf 5d": 0.73, "Fe 3d": 0.52, "Al 3p": 0.18}}, "structure": {"cell": {"a": 5.082, "b": 5.172, "c": 7.144}, "sites": [["Hf", "4e", 0, 0.25, 0.6196], ["Fe", "4c", 0.25, 0.25, 0.25], ["Al", "4a", 0, 0, 0]], "relaxed_in": "r²SCAN", "starting_structure": "a calculated one from the Alexandria database"}, "ground_state": {"method": "r²SCAN", "program": "our DFT code", "energy_above_hull_meV_per_atom": 9, "magnetic_order": "ferromagnetic"}, "notes_on_the_results": {"notes": ["Within 1.5 eV of the Fermi level the density of states, per eV and atom and averaged over about 0.1 eV, is highest (1.37) at −1.20 eV. Within 1.5 eV of the Fermi level it is lowest (0.50) at +0.15 eV."]}, "run_times": {"this_property": ["Our DFT code, r²SCAN single point with density of states (6 atoms, 10×10×10 k-mesh, 18×18×18 k-mesh for the density of states, spin-polarised): 49 s on 16 vCPUs (AMD EPYC)."]}}